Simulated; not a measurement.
{"formula": "K3Bi2NpTe6", "space_group": "C2/m", "property": "altermagnetism and spin splitting", "method": {"name": "r²SCAN+rVV10", "program": "dft", "known_error": "Its classing of a given order agreed with a second analysis for all 137 antiferromagnets in our tests, so it is as sure as the calculated order and structure."}, "notes": ["These values belong to the calculated collinear order, which may well not be the real one, and another order would have others.", "The values leave out spin–orbit coupling.", "The remaining notes are on the crystal's structure and ground state.", "A partly filled 5f shell has several states in r²SCAN, and a calculation can end in one that is up to 0.1 eV per atom above the lowest, with another gap and another ranking of the magnetic orders.", "The moments on neptunium are the spins alone, without the orbital moment, which opposes the spin and is usually as large or larger. The real moments on neptunium, and their order, may be quite different, or they may vanish.", "The ground state's band edges weren't searched for again with spin–orbit coupling, so its gap with that may be too wide. The ground state's two gaps alone don't show whether spin–orbit coupling has inverted the bands.", "With moments on an open 5f shell, the gap in r²SCAN+rVV10 was typically one to two thirds of HSE06's in our tests, both without spin–orbit coupling, which may narrow them.", "With spin–orbit coupling a gap in r²SCAN+rVV10 is usually too narrow, unless the bands are inverted, so it needn't be nearer the real one than the gap without.", "r²SCAN+rVV10 can choose the wrong magnetic order, or give one to a crystal that really has none."], "structure": {"cell": {"a": 7.882, "b": 13.651, "c": 8.569, "beta": 107.86}, "sites": [["K", "2a", 0, 0, 0], ["K", "4g", 0, 0.3331, 0], ["Bi", "4h", 0, 0.1667, 0.5], ["Np", "2d", 0, 0.5, 0.5], ["Te", "4i", 0.2366, 0, 0.7163], ["Te", "8j", 0.2398, 0.3322, 0.716]], "relaxed_in": "r²SCAN+rVV10", "starting_structure": "a calculated one from the Alexandria database"}, "values": {"is_altermagnet": false, "largest_spin_moment_within_a_sphere_μB": 3.85}, "ground_state": {"method": "r²SCAN+rVV10", "program": "dft", "energy_above_hull_meV_per_atom": 5, "magnetic_order": "antiferromagnetic"}, "notes_on_the_results": {"notes": ["In the calculated order, spins are opposed in 2/3 of the Np–Np pairs at 7.88 Å and in all at 8.57 Å. The real crystal's pattern can be another.", "It isn't an altermagnet, since a translation takes one spin's atoms to the other's, which makes the two spins' bands the same at every k-point. None of the orders that were searched is one.", "The remaining notes are on the crystal's structure and ground state.", "The spins lie 7.9 Å or more apart and hardly couple, so they would be paramagnetic at all but the lowest temperatures."]}}